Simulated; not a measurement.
{"material": "amorphous Zn₆₄Sn₃₁Ga₅ oxide", "nominal_atomic_percent": {"Ga": 2.14, "O": 57.17, "Sn": 13.28, "Zn": 27.41}, "how_its_cells_were_made": "The learned potential PET-MAD-S 1.6 cooled 6 melts of about 98 atoms (starting temperature 3200 to 3600 K) at 69 to 220 K/ps, with its pressure corrected to DFT's, to 45% of their starting temperature, and then to 300 K in a few ps. VASP, in r²SCAN+rVV10 without spin, then relaxed each glass's atoms and volume at 0 K. Springs kept the hot anions from pairing. So fast a quench leaves more disorder than a real glass has, and the composition may really crystallise or unmix.", "cell": "Number 6 of 6. One cell's values scatter about the glass's.", "atoms_in_the_cell": {"Ga": 2, "O": 58, "Sn": 14, "Zn": 27}, "structure": {"method": "A learned potential's quench, last relaxed in r²SCAN+rVV10 by our DFT code.", "cubic_cell_side_angstrom": 10.698, "positions_angstrom": {"Ga": [[6.03, 5.59, 8.34], [8.9, 8.62, 1.66]], "O": [[2.47, 3.28, 3.48], [9.27, 0.68, 6.83], [7.71, 2.78, 5.12], [4.84, 9.18, 6.04], [7.56, 7.75, 2.51], [2.56, 4.21, 5.86], [4.99, 1.9, 6.45], [8.96, 5.43, 9.89], [7.15, 1.74, 2.33], [2.2, 8.99, 4.02], [9.85, 8.49, 8.33], [2.4, 1.04, 5.52], [1.69, 0.62, 2.46], [4.05, 0.36, 1.35], [10.33, 10.65, 4.55], [5.23, 3.92, 4.34], [9.91, 2.59, 3.65], [5.08, 9.19, 3.05], [0.27, 2.8, 6.17], [2.12, 2.63, 0.25], [4.38, 1.45, 3.56], [2.61, 8.11, 1.22], [7.26, 6.94, 5.02], [1.24, 10.51, 10.44], [7.12, 7.06, 8.03], [9.09, 10.46, 1.96], [10.09, 2.09, 1.12], [7.0, 3.9, 7.95], [3.07, 4.03, 8.43], [0.14, 7.24, 0.04], [2.59, 5.73, 10.58], [10.05, 5.16, 4.05], [7.87, 4.69, 2.3], [1.88, 8.25, 8.95], [1.04, 5.84, 8.04], [10.37, 7.93, 2.63], [6.81, 10.57, 4.58], [0.04, 3.47, 9.19], [4.1, 9.56, 9.2], [1.36, 1.31, 8.2], [1.43, 9.69, 6.79], [5.64, 4.86, 10.04], [9.15, 4.99, 6.83], [5.12, 5.22, 6.7], [6.73, 9.99, 8.15], [7.79, 2.88, 10.37], [9.35, 0.63, 9.72], [5.35, 7.76, 0.17], [4.29, 3.63, 1.51], [0.39, 4.95, 1.25], [10.2, 7.63, 5.75], [2.48, 7.12, 6.13], [6.53, 0.0, 0.54], [8.45, 8.66, 10.6], [4.34, 6.84, 8.45], [4.75, 6.54, 3.46], [4.59, 2.16, 9.72], [2.13, 6.02, 3.25]], "Sn": [[0.53, 0.77, 6.33], [0.48, 1.62, 10.08], [0.8, 7.77, 7.26], [10.51, 0.93, 2.81], [3.05, 2.02, 1.98], [5.79, 0.3, 2.66], [3.71, 3.94, 10.31], [9.44, 3.73, 5.34], [8.21, 1.17, 0.61], [3.47, 7.69, 10.11], [3.64, 2.57, 5.09], [1.13, 6.81, 1.74], [0.4, 5.36, 9.95], [3.16, 5.62, 7.23]], "Zn": [[8.64, 7.23, 9.33], [1.3, 4.66, 4.35], [3.85, 4.87, 2.92], [6.59, 9.08, 10.12], [5.4, 8.48, 7.78], [7.41, 4.69, 0.41], [8.37, 0.75, 5.15], [2.31, 10.25, 8.69], [8.68, 10.18, 8.23], [8.46, 6.32, 3.46], [3.18, 7.37, 4.28], [9.76, 3.95, 2.2], [1.43, 3.3, 7.65], [6.23, 3.36, 6.28], [2.91, 9.69, 2.31], [5.75, 5.77, 4.95], [5.65, 7.58, 2.03], [6.23, 2.78, 9.26], [6.29, 8.64, 4.6], [8.54, 6.82, 6.49], [0.26, 8.72, 4.36], [8.86, 3.97, 8.52], [5.81, 0.17, 6.49], [0.14, 9.03, 10.0], [3.07, 9.88, 5.55], [6.79, 3.35, 3.3], [4.71, 0.36, 10.23]]}}, "density": {"method": "The volume that VASP's r²SCAN+rVV10 gave after the learned potential's quench.", "known_error": "It was 4% from the measured density (root mean square) in 45 oxide glasses and dense films.", "g_per_cm3": 6.1}, "thermal_conductivity": {"method": "Calculated by the harmonic theory of Allen and Feldman, in r²SCAN+rVV10 without spin, by our plane-wave PAW DFT code. That relaxed the cell's atoms again at its volume, to 0.003 eV/Å, and found its force constants by perturbation theory, at 500 eV and Γ. They were interpolated to 4×4×4 wavevectors, with the long-ranged forces of the Born charges. A mode's diffusivity sums its couplings to the others by the heat flux, and we gave that sum's delta function a Gaussian's standard deviation of 0.96 meV, which is four spacings of the lower half of the modes. The modes have Bose–Einstein statistics, and the structure is frozen at every temperature. Anharmonicity, the long free paths of sound waves, any electrons' heat and a film's interfaces are left out.", "known_error": "It usually reads low, and it failed its check on films. For about 55 bulk oxide glasses at room temperature, it gave a median 0.8 of the measured value, and 0.65 to 1.1 for eight in ten. About a quarter of those were measured as diffusivities, which we multiplied by our own heat capacities. For 19 oxide and nitride films the median was 0.8 too, but that range was 0.5 to 1.6, and it predicted the changes between one laboratory's films no better than assuming none. In–Zn and In–Ga–Zn oxides read 0.45 to 0.75, and no oxide of Hf or Zr could be checked. Other temperatures are nearly unchecked, and the cold values can be much lower still, as Si₃N₄'s was at 100 K.", "at_300_k_w_per_m_k": 0.832, "along_x_y_and_z_at_300_k_w_per_m_k": [0.827, 0.827, 0.841], "by_temperature_w_per_m_k": {"100 K": 0.477, "150 K": 0.623, "200 K": 0.72, "250 K": 0.786, "300 K": 0.832, "400 K": 0.887, "500 K": 0.917, "600 K": 0.934}}, "dielectric_response": {"method": "Perturbation theory in r²SCAN+rVV10 by our DFT code, on a shifted 2×2×2 mesh, with the ions' part from the harmonic modes at Γ. One soft mode can dominate that part in a cell.", "known_error": "These weren't themselves checked against measurements. In 356 oxide cells both constants were a median 2% above those of a method in VASP, whose static constant erred by about 25% against measured oxides. That one was 1.6 to 1.8 times too high for five of nine films with much La or Zr, and only 0.4 to 0.6 of the four highest measured constants, those of Nb₂O₅, SrTa₂O₆, LaLuO₃ and a bismuth borate.", "electronic_dielectric_constant": 4.25, "static_dielectric_constant": 13.8, "mean_born_charges_e": {"Ga": 2.94, "O": -2.07, "Sn": 3.99, "Zn": 2.17}}, "notes_on_the_results": {"remarks": ["1 of the 6 melts showed Bragg peaks at first, and ended amorphous only when cooled again, faster."]}, "run_times": ["r²SCAN+rVV10 relaxation, perturbation theory with a field and Allen–Feldman sums in our DFT code (101 atoms): 628 s on 16 vCPUs (AMD EPYC)."]}